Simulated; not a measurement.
{"property": "formation energy and charge levels of a defect in a 2D semiconductor or insulator", "host": "monolayer WSSe (Janus 2H)", "formula": "WSSe", "defect": "As on a site of Se", "symbol": "As_Se", "series": ["Atoms on a site of Se, in monolayer WSSe, with what is put in changing", "Monolayers with As on the site of an anion, with the host changing"], "method": "Plane-wave PAW DFT in our DFT code, on a free-standing monolayer that repeats only in its plane, with no symmetry and no vibrations. r²SCAN+rVV10 made 51 rough relaxations in a cell of 48 sites at one k-point, from different sites, remade bonds, random moves and net spins, and from the lowest neutral shapes among 120 relaxations in a learned potential. The search had no starts from the learned potential PET-MAD. In 3,051 other cases its starts gave a neutral form over 0.1 eV (4% of a typical gap) below the other first starts' in 1.0%, and such a form of another defect in 2.4%. That test covered only neutral states. r²SCAN+rVV10 relaxed the lowest few at each charge in the main cell of 108 sites at Γ, and HSE06, which has no dispersion here, relaxed the lowest few of those, and each charge's shape at the next. r²SCAN+rVV10 also tried HSE06's lowest. rev-vdW-DF2 relaxed only r²SCAN+rVV10's lowest, or failing that HSE06's. Each of these three functionals has its own lattice, which is held. Forces were brought under 0.025 eV/Å. The charges from −2 to +2 were tried. The screened hybrid is a single point on HSE06's structure. It is r²SCAN with a share of exact exchange that follows the sheet's calculated screening, from 7% at short range to 100% at long range. Spin–orbit coupling is only in the values that name it, which are single points with any moment along the normal. Each listed charge's lowest state in the main cell was tested by our DFT code's search for lower electronic states. A charged cell is corrected to a lone defect by our own form of the dielectric-slab correction (after Komsa and others, Phys. Rev. X 4, 031044), with r²SCAN+rVV10's static polarisabilities and the far atoms' potentials.", "lab_check_and_known_error": "This kind missed its lab check for levels, sites and ionisation energies, and passed it for the type of doping. The levels were measured by tunnelling in Mo and W dichalcogenides on substrates, while these sheets are free, and are themselves uncertain by 0.1 to 0.35 eV. With spin–orbit shifts added, HSE06's one-electron levels missed 21 measured depths by 0.30 eV on average (14% of the gap, against a mark of 10%), mostly by being shallower, and ordered 87% of clearly different pairs rightly. Its charge transition levels missed 12 by 0.29 eV (15%), the screened hybrid's by 0.27 (14%), and both ordered only 55% rightly. HSE06 had the measured type of doping in 24 of 26 cases, and the site, shape or spin in 10 of 14, some of them measured on thicker crystals, and two hosts' ionisation energies missed by 3% on average. Before doubtful measurements were set aside those were 25 of 29, 10 of 15 and, for three hosts, 6%. No formation energy was checked against a measurement. In r²SCAN+rVV10, and mostly in Mo and W dichalcogenides, a cell about twice as large moved formation energies and levels by 0.02 eV on average (under 1% of the mean energy or gap), though a shallow carrier's can move by 0.2. In that functional VASP repeated 49 formation energies to 0.02 eV on average (0.7% of their mean size), and 99 levels to under 0.01 eV (0.3% of the gap). In 59 cases from across this kind, a search with three times the starts found an HSE06 state that was over 0.1 eV lower (4% of a typical gap) at 10 of 195 charges, by up to 0.85 eV, though at none in a Mo or W dichalcogenide.", "definitions": "A defect counts as named while its guests stay near their sites and no other atom leaves its own by most of a bond. Other defects of the same atoms, such as swaps, weren't searched in full. Charge transition levels are thermodynamic, between the lowest shapes and spins found at each charge, and include the weakly screened energy of charging a sheet in vacuum. Of the band gaps, only the screened hybrid's and G₀W₀'s have that energy too, so a level just beyond another method's edge (a negative depth) can be inside a free sheet's gap. The screened hybrid's depths can be a few tenths of an eV too large, as its gap is mostly wider than G₀W₀'s and lacks spin–orbit coupling. A substrate or a dielectric would narrow the gap, and make donors and acceptors shallower. A carrier spreads over the cell if its mean weight on the outer half of the atoms is over 60% of that on all. A charge that is only such a carrier isn't counted, and a method that doesn't hold a charge has no value for its levels. A defect that is positive at mid-gap acts as a donor, and one that is negative as an acceptor, while a neutral one may still be a deep trap. There two charges are given where a level lies within 0.1 eV, and a neutral defect's spread carrier counts as given up. The screening length is 2π times the in-plane polarisability. One-electron levels are Kohn–Sham eigenvalues above that method's valence band, aligned by the far atoms with no charge correction. They're among the ten bands on either side of the last filled one, less those that spread over the cell. Without spin or spin–orbit coupling each holds two electrons. HSE06's solid reservoirs have r²SCAN+rVV10's cells, which are scaled to its own minimum unless they hold layers, chains or molecules. In a limit that is rich in one of the host's elements, the monolayer sets the other's, and no further compound is considered. A method in which the monolayer is unstable against its elements has no such limits. Heights count from the bent sheet, and nearest atoms are in Å from the defect's middle, with z along the normal. Moments are Hirshfeld's. A small v is a vacancy.", "notes": ["As_Se(+1) has another spin within 0.05 eV in HSE06, so its spin is undecided.", "At the charge +2, HSE06 didn't hold a further hole at the defect.", "At the charge -2, r²SCAN+rVV10 didn't hold a further electron at the defect."], "host_values": {"vacuum": "Energies count from the mean of the two faces' vacuum levels. In HSE06 that of the S face, at positive z, lies 0.74 eV above the Se face's.", "lattice_constants_Å": {"HSE06": [3.222], "r²SCAN+rVV10": [3.234], "rev-vdW-DF2": [3.238]}, "bonds_in_HSE06_Å": {"W–S": [2.41], "W–Se": [2.52]}, "band_gap_eV": {"HSE06": 2.24, "screened hybrid": 2.76, "r²SCAN+rVV10": 1.85, "rev-vdW-DF2": 1.74, "r²SCAN+rVV10 with spin–orbit coupling": 1.58, "G₀W₀ from r²SCAN, on HSE06's structure": 2.54}, "valence_band_from_the_vacuum_eV": {"HSE06": -5.82, "screened hybrid": -6.12, "r²SCAN+rVV10": -5.67, "rev-vdW-DF2": -5.64, "r²SCAN+rVV10 with spin–orbit coupling": -5.43}, "static_screening_length_in_r²SCAN+rVV10_Å": 41.2, "formation_energy_eV_per_formula_unit": {"HSE06": -2.31, "r²SCAN+rVV10": -2.05, "rev-vdW-DF2": -1.95}}, "formation_energy_when_neutral_eV": {"caution": "Some of these results are doubtful; see the notes after them.", "from solid As (R-3m) and solid Se (P3_121)": {"HSE06": 1.86, "r²SCAN+rVV10": 1.76, "rev-vdW-DF2": 1.64}, "notes_on_the_results": {"caution": ["In rev-vdW-DF2 a carrier spreads over the cell, unlike in HSE06."]}}, "charge_with_the_Fermi_level_at_mid_gap": {"HSE06": "-1", "screened hybrid": "-1", "r²SCAN+rVV10": "-1", "rev-vdW-DF2": "-1"}, "charges_stable_within_the_gap": {"HSE06": [0, -1], "screened hybrid": [0, -1]}, "charge_transition_levels": [{"transition": "(+1/0)", "caution": "Some of these results are doubtful; see the notes after them.", "from_the_vacuum_eV": {"HSE06": -6.03}, "above_the_valence_band_eV": {"HSE06": -0.21}, "below_the_conduction_band_eV": {"HSE06": 2.45}, "notes_on_the_results": {"caution": ["The defect overlaps its images, so this value depends on the cell's size."]}}, {"transition": "(0/-1)", "caution": "Some of these results are doubtful; see the notes after them.", "from_the_vacuum_eV": {"HSE06": -5.25, "screened hybrid": -5.24, "r²SCAN+rVV10": -5.18, "rev-vdW-DF2": -5.17, "r²SCAN+rVV10 with spin–orbit coupling": -5.0}, "above_the_valence_band_eV": {"HSE06": 0.56, "screened hybrid": 0.87, "r²SCAN+rVV10": 0.49, "rev-vdW-DF2": 0.47, "r²SCAN+rVV10 with spin–orbit coupling": 0.42}, "below_the_conduction_band_eV": {"HSE06": 1.67, "screened hybrid": 1.89, "r²SCAN+rVV10": 1.36, "rev-vdW-DF2": 1.27, "r²SCAN+rVV10 with spin–orbit coupling": 1.16}, "notes_on_the_results": {"caution": ["In rev-vdW-DF2 and r²SCAN+rVV10 with spin–orbit coupling a carrier spreads over the cell, unlike in HSE06."]}}], "agreement_of_the_methods": "HSE06, r²SCAN+rVV10 and rev-vdW-DF2 agree on the sign of the formation energy from the elements, and span 0.22 eV, or 12% of the largest. HSE06, screened hybrid, r²SCAN+rVV10 and rev-vdW-DF2 agree on its charge at mid-gap. From the vacuum, the 4 functionals' (0/-1) levels span 0.08 eV, or 4% of HSE06's gap.", "states": [{"charge": 1, "method": "HSE06", "net_spin_μB": 2, "structure": "One As lies 0.10 Å outwards from a site of Se, with 3 W at 2.56 Å.", "largest_moments_μB": ["W 0.13", "W 0.13", "W 0.13", "As 0.12", "W 0.08", "W 0.08", "W 0.08"], "Bader_charges_e": ["As -0.33"], "one_electron_levels_in_the_gap_eV": {"HSE06": ["0.27 (×2): down, empty, 65% on W, 15% on S, 13% on Se, 6% on As"]}, "charge_correction_eV": 0.69, "nearest_atoms": ["As 0.00 0.00 -1.69", "W 0.00 -1.81 0.12", "W 1.57 0.90 0.12", "W -1.57 0.91 0.12", "Se -1.60 2.77 -1.58", "Se -1.60 -2.77 -1.58", "Se 1.60 -2.77 -1.58", "Se 3.20 0.00 -1.58", "Se 1.60 2.77 -1.58", "Se -3.20 0.00 -1.58", "S 0.00 0.00 1.69"], "next_states_found": [{"higher_by_eV": {"HSE06": 0.01}, "net_spin_μB": 0, "structure": "One As lies 0.07 Å outwards from a site of Se, with 3 W at 2.55 Å."}]}, {"charge": 0, "method": "HSE06", "net_spin_μB": 1, "structure": "One As lies 0.07 Å outwards from a site of Se, with 3 W at 2.55 Å.", "largest_moments_μB": ["W 0.15", "W 0.10", "As 0.08", "W 0.06", "W 0.06"], "Bader_charges_e": ["As -0.37"], "one_electron_levels_in_the_gap_eV": {"HSE06": ["0.36: down, empty, 63% on W, 16% on S, 13% on Se, 8% on As"], "r²SCAN+rVV10 with spin–orbit coupling": []}, "nearest_atoms": ["As 0.00 0.00 -1.66", "W 1.58 0.92 0.13", "W 0.04 -1.84 0.11", "W -1.57 0.96 0.11", "Se -3.19 0.02 -1.59", "Se -1.58 -2.77 -1.59", "Se 3.20 0.00 -1.58", "Se 1.60 2.77 -1.58", "Se -1.60 2.79 -1.60", "Se 1.62 -2.78 -1.60", "S 0.00 0.00 1.65"]}, {"charge": -1, "method": "HSE06", "net_spin_μB": 0, "structure": "One As lies on a site of Se, with 3 W at 2.55 Å.", "Bader_charges_e": ["As -0.42"], "one_electron_levels_in_the_gap_eV": {"HSE06": [], "r²SCAN+rVV10 with spin–orbit coupling": []}, "charge_correction_eV": 0.78, "nearest_atoms": ["As 0.00 0.00 -1.64", "W 0.00 -1.85 0.11", "W -1.60 0.92 0.11", "W 1.60 0.92 0.11", "Se -1.60 2.77 -1.59", "Se 1.60 -2.77 -1.59", "Se 3.20 0.00 -1.59", "Se -3.20 0.00 -1.59", "Se 1.60 2.77 -1.59", "Se -1.60 -2.77 -1.59", "S 0.00 0.00 1.64"]}], "run_times": ["r²SCAN+rVV10 single point in our DFT code (48 atoms): 16 s on 4 vCPUs (AMD EPYC).", "r²SCAN+rVV10 rough relaxations of the search, up to eight in turn, in our DFT code, 14 runs (48 atoms): 33 to 1,231 s each on 4 vCPUs (AMD EPYC 9755).", "relaxations with a learned potential, and not DFT (48 atoms): 7 s on one shared H100.", "r²SCAN+rVV10 single point in our DFT code, 4 runs (108 atoms): 33 to 136 s each on 16 vCPUs (AMD EPYC, AMD EPYC 9755).", "r²SCAN+rVV10 relaxation in our DFT code, 8 runs (108 atoms): 97 to 445 s each on 16 vCPUs (AMD EPYC 9755, Intel Xeon 6975P-C).", "HSE06 single point in our DFT code (108 atoms): 14 s on one H200.", "HSE06 relaxation in our DFT code, 5 runs (108 atoms): 13 to 33 s each on one H100.", "HSE06 search for a lower electronic state in our DFT code, 4 runs (108 atoms): 44 to 56 s each on one H100.", "screened hybrid single point in our DFT code (108 atoms): 34 s on one H200.", "screened hybrid single point with a search for a lower electronic state in our DFT code, 3 runs (108 atoms): 40 to 121 s each on one H100.", "rev-vdW-DF2 single point in our DFT code (108 atoms): 26 s on 16 vCPUs (AMD EPYC).", "rev-vdW-DF2 relaxation with a search for a lower electronic state in our DFT code, 3 runs (108 atoms): 90 to 331 s each on 16 vCPUs (AMD EPYC 9755).", "r²SCAN+rVV10 search for a lower electronic state in our DFT code, 2 runs (108 atoms): 426 to 571 s each on 16 vCPUs (AMD EPYC 9755).", "r²SCAN+rVV10 spin–orbit single point in our DFT code (108 atoms): 15 s on one H200.", "r²SCAN+rVV10 spin–orbit single point with a search for a lower electronic state in our DFT code, 2 runs (108 atoms): 20 to 40 s each on one H100."]}